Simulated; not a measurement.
{"formula": "WMoTe2Se2", "space_group": "P-3m1", "property": "relaxed structure and formation energy", "method": {"name": "r²SCAN+rVV10", "program": "our DFT code", "known_error": "On layered crystals in our tests, it missed measured formation enthalpies by 0.08 eV per atom and volumes by 1.9% on average. Its competing phases and elements may have used any of our builds. Put on one zero, their energies agreed within 0.13 meV per atom in nine of ten, but about one magnetic run in fifty ended in another state."}, "notes": ["A learned potential took the relaxation's first steps, and DFT finished it. No distortion of lower symmetry was looked for, except any that an order of spins or orbitals brings, so the crystal may be unstable against one.", "The values with spin–orbit coupling rest on a further run, with no atom moved. All the others leave it out. In our tests on six compounds, our DFT code and VASP differed by 0.01 eV per atom on average in the coupling's effect on the formation energy.", "The hull is built from a list of measured and predicted phases of these elements, in the same method. Most of those were relaxed by a learned potential and then loosely by DFT, which in a few left the potential's cell as it was.", "In our tests the cohesive energies of 22 transition metals missed by 0.4 eV per atom on average, and a compound carries its elements' errors in proportion.", "A label such as Te1 counts that element's sites, in the structure's order.", "Through its 6 Se, W shares edges with 6 W. Through its 6 Te, Mo shares edges with 6 Mo.", "The formation energy is relative to bcc W, bcc Mo, trigonal Te and trigonal Se.", "Without spin–orbit coupling, a narrow gap in r²SCAN+rVV10 of a compound of Sb, Te, Hg or Tl can be too wide as well as too narrow."], "structure": {"cell": {"a": 3.412, "c": 27.416}, "sites": [["W", "2d", "1/3", "2/3", 0.1181], ["Mo", "2d", "1/3", "2/3", 0.6319], ["Te", "2d", "1/3", "2/3", 0.3009], ["Te", "2d", "1/3", "2/3", 0.4354], ["Se", "2d", "1/3", "2/3", 0.8225], ["Se", "2d", "1/3", "2/3", 0.9412]], "relaxed_in": "r²SCAN+rVV10", "before_relaxation": {"source": "a calculated one from the Alexandria database", "space_group": "P-3m1", "cell": {"a": 3.431, "c": 29.147}, "sites": [["W", "2d", "1/3", "2/3", 0.1201], ["Mo", "2d", "1/3", "2/3", 0.6305], ["Te", "2d", "1/3", "2/3", 0.3057], ["Te", "2d", "1/3", "2/3", 0.4333], ["Se", "2d", "1/3", "2/3", 0.8235], ["Se", "2d", "1/3", "2/3", 0.9363]]}}, "values": {"formation_energy_eV_per_atom": -0.425, "energy_above_hull_meV_per_atom": 35, "cohesive_energy_eV_per_atom": 4.56, "band_gap_eV": 0.74, "gap_is_direct": true, "least_direct_gap_eV": 0.74, "density_g_per_cm3": 8.33, "volume_Å3_per_atom": 23.03, "magnetic_order": "none", "formation_energy_with_spin_orbit_eV_per_atom": -0.409, "band_gap_with_spin_orbit_eV": 0.65, "least_direct_gap_with_spin_orbit_eV": 0.65, "dimensions_of_bonding": 2, "is_polar": false, "nearest_neighbours_Å": {"W–Se": 2.55, "Mo–Te": 2.7}, "neighbours": {"W": "6 Se (3 at 2.55 and 3 at 2.56 Å) and 6 W at 3.41 Å [WSe₆ trigonal prism]", "Mo": "6 Te at 2.70 Å [MoTe₆ trigonal prism]", "Te1": "3 Mo at 2.70 Å", "Te2": "3 Mo at 2.70 Å", "Se1": "3 W at 2.56 Å", "Se2": "3 W at 2.55 Å"}, "shortest_distances_of_other_pairs_Å": {"Mo–Mo": 3.41}, "lowest_mixture_of_other_formulas": [{"formula": "MoTe2", "space_group": "P6_3/mmc", "share_of_atoms": 0.5, "formation_energy_eV_per_atom": -0.306, "structure_is_from": "the Materials Project"}, {"formula": "WSe2", "space_group": "P6_3/mmc", "share_of_atoms": 0.5, "formation_energy_eV_per_atom": -0.614, "structure_is_from": "the Materials Project"}], "energy_above_that_mixture_meV_per_atom": 35}, "notes_on_the_results": {"notes": ["The strongest bonds, judged by their lengths, form layers, and the shortest contact between those is Se–Se at 3.78 Å.", "No moments survive from a start with parallel spins.", "The band gap is direct, at K."]}, "run_times": {"relaxation_and_ground_state": ["The learned potential PET-MAD, first guess at the structure, which DFT may not use (12 atoms): 11 s on 4 vCPUs (AMD EPYC).", "Our DFT code, r²SCAN+rVV10 single point, 2 runs (12 atoms): 10 s (64 k-points) and 15 s (49 k-points, spin-polarised) on 4 vCPUs (AMD EPYC).", "Our DFT code, r²SCAN+rVV10 relaxation, 2 runs (12 atoms, 49 k-points): 10 s (2 steps) and 23 s (8 steps) on 4 vCPUs (AMD EPYC).", "Our DFT code, r²SCAN+rVV10 relaxation (12 atoms, 144 k-points, 2 steps): 8 s on 16 vCPUs (AMD EPYC).", "Our DFT code, r²SCAN+rVV10 single point with band energies, 2 runs (12 atoms, 144 k-points): 7 s (bands at 24 k-points) and 13 s (bands at 65 k-points) on 16 vCPUs (AMD EPYC).", "Our DFT code, r²SCAN+rVV10+SOC single point with band energies (12 atoms, 64 k-points, bands at 8 k-points): 12 s on 16 vCPUs (AMD EPYC).", "Together these used 15 vCPU-minutes."]}}